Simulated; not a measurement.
{"formula": "V3CrAl", "space_group": "C2/m", "property": "altermagnetism and spin splitting", "method": {"name": "r²SCAN", "program": "dft", "known_error": "Its classing of a given order agreed with a second analysis for all 137 antiferromagnets in our tests, so it is as sure as the calculated order and structure."}, "notes": ["The remaining notes are on the crystal's structure and ground state.", "r²SCAN puts the magnetic metals Cr, Fe and Co too low in energy beside many of their compounds, so one that has been made can seem unstable, most of all where that element is among its competing phases.", "r²SCAN can give a metal moments that are too large, or that the real one lacks, and can choose the wrong order."], "values": {"is_altermagnet": false, "largest_spin_moment_within_a_sphere_μB": 2.06}, "structure": {"cell": {"a": 9.441, "b": 3.06, "c": 9.497, "beta": 88.98}, "sites": [["V", "4i", 0.0416, 0, 0.3538], ["V", "4i", 0.1476, 0, 0.0434], ["V", "4i", 0.3559, 0, 0.4614], ["Cr", "4i", 0.4671, 0, 0.1478], ["Al", "4i", 0.2432, 0, 0.7502]], "relaxed_in": "r²SCAN", "starting_structure": "a calculated one from the Alexandria database"}, "ground_state": {"method": "r²SCAN", "program": "dft", "energy_above_hull_meV_per_atom": 130, "magnetic_order": "antiferromagnetic"}, "notes_on_the_results": {"notes": ["In the calculated order, spins are opposed in all of the Cr–V2 pairs at 2.48 Å and in all of the V2–V2 pairs at 2.59 Å. An element's sites are numbered as they come in the structure. The real crystal's pattern can be another.", "It isn't an altermagnet, since a translation takes one spin's atoms to the other's, which makes the two spins' bands the same at every k-point. None of the orders that were searched is one."]}}